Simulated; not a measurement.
{"formula": "ZnBeSe2", "space_group": "Pna2_1", "property": "Seebeck coefficient against doping and temperature", "of": {"carriers": "electrons"}, "method": {"name": "Boltzmann equation at a constant relaxation time, on r²SCAN's bands with spin–orbit coupling", "program": "The DFT code and BoltzTraP2 26.3.1", "known_error": "In our only tests with gaps over 1 eV in r²SCAN, on three oxides and TiCoSb, whose gaps reach 2.2 eV, it fell short of all 14 measured coefficients, typically by a third."}, "notes": ["BoltzTraP2 interpolated the bands from 204 k-points that symmetry leaves distinct, and misses further points near the edges by about 2 meV.", "Each mass is that of one parabolic band with as many electrons and the same conductivity or Seebeck coefficient.", "The values without an axis are for grains of all orientations side by side.", "While one sign of carrier conducts, the coefficient depends on how the relaxation time changes with energy, and not on its length. The second set of values has scattering in proportion to the density of states, which in doped crystals missed measurements by more, nearly always falling short, and sometimes had the wrong sign.", "Doping only moves the Fermi level in the static crystal's bands, which is crude at 10²¹ per cm³. Phonon drag and polarons are left out, and whether the crystal can be so doped or so heated isn't calculated.", "The remaining notes are on the crystal's structure and ground state.", "The gap in r²SCAN is typically 20 to 30% too narrow, by our tests."], "structure": {"cell": {"a": 6.584, "b": 7.651, "c": 6.283}, "sites": [["Zn", "4a", 0.0872, 0.1239, 0], ["Be", "4a", 0.0776, 0.6255, 0.0015], ["Se", "4a", 0.0683, 0.6108, 0.6435], ["Se", "4a", 0.0976, 0.1392, 0.6108]], "relaxed_in": "r²SCAN", "starting_structure": "a calculated one from the Alexandria database"}, "values": {"net_doping_per_cm3": [1e+18, 1e+19, 1e+20, 1e+21], "seebeck_coefficient_microvolt_per_K": {"300 K": [-304, -147, -129, -56], "600 K": [-520, -340, -219, -103], "900 K": [-657, -463, -288, -139]}, "seebeck_coefficient_with_scattering_by_density_of_states_microvolt_per_K": {"300 K": [-240, -77, 54, -12], "600 K": [-360, -172, -20, -10], "900 K": [-461, -266, -90, -13]}, "seebeck_coefficient_by_axis_microvolt_per_K": {"a": {"300 K": [-295, -131, -88, -69], "600 K": [-474, -293, -182, -119], "900 K": [-626, -434, -271, -155]}, "b": {"300 K": [-305, -149, -140, -72], "600 K": [-542, -363, -244, -124], "900 K": [-688, -494, -317, -160]}, "c": {"300 K": [-309, -155, -137, -36], "600 K": [-525, -344, -211, -71], "900 K": [-639, -444, -265, -102]}}, "conductivity_over_relaxation_time_1e18_per_ohm_m_s": {"300 K": [0.13, 1.2, 8.2, 53], "600 K": [0.089, 0.85, 6.9, 49], "900 K": [0.063, 0.62, 5.7, 44]}, "conductivity_over_relaxation_time_by_axis_1e18_per_ohm_m_s": {"a": {"300 K": [0.11, 0.95, 4.6, 21], "600 K": [0.059, 0.54, 3.6, 21], "900 K": [0.034, 0.33, 2.9, 20]}, "b": {"300 K": [0.13, 1.2, 8.7, 72], "600 K": [0.097, 0.93, 8.0, 69], "900 K": [0.078, 0.77, 7.3, 66]}, "c": {"300 K": [0.15, 1.4, 11, 67], "600 K": [0.11, 1.1, 9.1, 56], "900 K": [0.077, 0.76, 6.9, 46]}}, "fermi_level_above_the_conduction_band_bottom_eV": {"300 K": [-0.02, 0.07, 0.19, 0.34], "600 K": [-0.13, -0.01, 0.13, 0.32], "900 K": [-0.31, -0.13, 0.06, 0.29]}, "conductivity_mass_in_electron_masses": {"300 K": [0.22, 0.23, 0.35, 0.53], "600 K": [0.32, 0.33, 0.41, 0.58], "900 K": [0.45, 0.45, 0.49, 0.64]}, "seebeck_mass_in_electron_masses": {"300 K": [0.23, 0.27, 1.1, 1.9], "600 K": [0.61, 0.7, 1.2, 1.9], "900 K": [1.2, 1.2, 1.4, 1.8]}, "highest_power_factor_over_relaxation_time_1e10_W_per_m_K2_s": {"300 K": 20, "600 K": 54, "900 K": 86}, "doping_at_that_power_factor_per_cm3": {"300 K": 4e+20, "600 K": 6e+20, "900 K": 9e+20}, "seebeck_coefficient_at_that_power_factor_microvolt_per_K": {"300 K": -92, "600 K": -127, "900 K": -149}, "with_a_coefficient_of_at_least_100_microvolt_per_K": {"highest_power_factor_over_relaxation_time_1e10_W_per_m_K2_s": {"300 K": 20}, "doping_at_that_power_factor_per_cm3": {"300 K": 3e+20}, "seebeck_coefficient_at_that_power_factor_microvolt_per_K": {"300 K": -100}}, "gap_of_these_bands_eV": 3.04}, "ground_state": {"method": "r²SCAN", "program": "dft", "energy_above_hull_meV_per_atom": 13, "magnetic_order": "none"}, "notes_on_the_results": {"notes": ["The bands have a gap of 3.04 eV, against a gap of 3.17 eV without spin–orbit coupling.", "Within 0.3 eV of their bottom, the conduction bands have minima at Γ (one valley), at a point near k = (0.03, 0, 0.37) (2 valleys, 0.17 eV higher), at a point near k = (0.5, 0.04, 0.35) (2 valleys, 0.19 eV higher), at a point near k = (0.5, 0, 0.37) (2 valleys, 0.21 eV higher) and further off at other points. Here k is in the reciprocal axes of the conventional cell. Valleys with a barrier of under 15 meV between them count as one.", "The highest power factor is sought among the dopings of 10¹⁷ to 10²¹ per cm³ that give the coefficient the carriers' own sign, and leave the Fermi level within 0.5 eV of the gap. At 300 K its coefficient is under 100 μV/K in size, so the carriers' own conduction of heat would leave a poor thermoelectric."]}, "run_times": {"this_property": ["r²SCAN+SOC single point with band energies, 4 runs (16 atoms, 36 k-points): from 17 s (bands at 4 k-points) to 90 s (bands at 112 k-points) on 16 vCPUs (AMD EPYC), summing to 3.4 min.", "BoltzTraP2, band interpolation and Boltzmann transport (16 atoms, 24 bands, 204 irreducible k-points): 15 s on 4 vCPUs (AMD EPYC).", "BoltzTraP2, band interpolation and search for valleys (16 atoms, 24 bands, 204 irreducible k-points): 10 s on 4 vCPUs (AMD EPYC).", "Together these used 57 vCPU-minutes."]}}